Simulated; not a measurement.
{"formula": "Pa2NHSe2", "space_group": "Ibam", "property": "magnetic ground state among collinear orders", "method": {"name": "r²SCAN", "program": "dft", "known_error": "On compounds of Ce, Yb and the actinides in our tests, it told rightly whether a magnet has a net moment or is an antiferromagnet in 29 of 41, and gave moments to 30 of 43 that have no magnetic order. Its competing phases and elements may have used any of our builds. Put on one zero, their energies agreed within 0.13 meV per atom in nine of ten, but about one magnetic run in fifty ended in another state."}, "notes": ["The moments are spins alone, and a site's is that within a sphere whose radius is about 0.4 of its atom's shortest bond.", "The values with spin–orbit coupling rest on a further run, with no atom moved and the spins started along c. All the others leave it out.", "The polarisation is averaged over about 0.1 eV.", "Few compounds of Pa have been made, so a missing competing phase is likelier than usual.", "A partly filled 5f shell has several states in r²SCAN, and a calculation can end in one that is up to 0.1 eV per atom above the lowest, with another gap and another ranking of the magnetic orders. In our tests, r²SCAN's volumes for metals with moments on uranium, plutonium or americium ran from 6% too small to 15% too large.", "r²SCAN can give a metal moments that are too large, or that the real one lacks, and can choose the wrong order."], "caution": "Some of these results are doubtful; see the notes after them.", "values": {"magnetic_order": "ferromagnetic", "kind_of_order_is_decided_in_this_method": false, "net_moment_μB_per_formula_unit": 1.96, "magnetisation_T": 0.21, "site_moments_μB": {"Pa": 0.69, "N": -0.05, "H": 0.03, "Se": -0.03}, "spin_polarisation_at_fermi_level_percent": 75, "with_spin_orbit": {"sizes_of_spin_moments_μB": {"Pa": 0.59}, "net_spin_moment_μB_per_formula_unit": 1.75}, "without_it_on_the_same_k_points": {"sizes_of_spin_moments_μB": {"Pa": 0.69}, "net_spin_moment_μB_per_formula_unit": 1.95}, "list_of_orders": [{"order": "parallel spins", "energy_meV_per_magnetic_atom": 0}, {"order": "spins opposed in none of the Pa–Pa pairs at 3.64 Å, none at 3.76 Å, none at 4.02 Å, all at 5.12 Å and none at 5.50 Å", "energy_meV_per_magnetic_atom": 1.5}, {"order": "spins opposed in all of the Pa–Pa pairs at 3.64 Å, none at 3.76 Å, none at 4.02 Å, half at 5.12 Å and all at 5.50 Å", "energy_meV_per_magnetic_atom": 13.9}, {"order": "spins opposed in none of the Pa–Pa pairs at 3.64 Å, none at 3.76 Å, all at 4.02 Å, half at 5.12 Å and all at 5.50 Å", "energy_meV_per_magnetic_atom": 17.9}]}, "structure": {"cell": {"a": 5.504, "b": 13.95, "c": 5.625}, "sites": [["Pa", "8j", 0.2263, 0.0954, 0], ["N", "4a", 0, 0, 0.25], ["H", "4b", 0.5, 0, 0.25], ["Se", "8j", 0.231, 0.3226, 0]], "relaxed_in": "r²SCAN", "starting_structure": "a calculated one from the Alexandria database"}, "ground_state": {"method": "r²SCAN", "program": "dft", "energy_above_hull_meV_per_atom": 14}, "notes_on_the_results": {"notes": ["By their coarse meshes of k-points, the list's energies can be several meV off.", "The moments on protactinium are the spins alone, without the orbital moment, which opposes the spin and is usually as large or larger. The real moments on protactinium, and their order, may be quite different, and in many such metals they vanish.", "The magnetic order is undecided, since the lowest states are too close to rank with confidence. One of them has opposed spins and no net moment, and the values are for another.", "This is the lowest state found from 15 collinear starts. The list's distances and energies, per Pa, are from rougher runs with fewer k-points, on the structure relaxed from parallel spins. With the full k-points, and relaxed only where that promised a gain, the best other state lies 1.6 meV per Pa higher. The list leaves out further states, from +19.5 up.", "It isn't a half-metal: the minority spin has a gap of 1.38 eV, but the Fermi level lies 0.14 eV above it. DFT can miss strong correlation in the 5f bands of protactinium, so the real states at the Fermi level may be quite different.", "Spin–orbit coupling takes the ground state's density of states at the Fermi level from 0.29 to 0.53 per eV per atom. So large a change may come from a sharp peak, and is then unreliable."]}}